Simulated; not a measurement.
{"formula": "SnSbP", "space_group": "C2/m", "property": "relaxed structure and formation energy", "method": {"name": "r²SCAN+rVV10", "program": "dft"}, "notes": ["A learned potential took the relaxation's first steps, and DFT finished it. No distortion of lower symmetry was looked for, except any that an order of spins or orbitals brings, so the crystal may be unstable against one.", "The values with spin–orbit coupling rest on a further run, with no atom moved. All the others leave it out.", "The hull is built from a list of measured and predicted phases of these elements, in the same method. Most of those were relaxed by a learned potential and then loosely by DFT, which in a few left the potential's cell as it was.", "The states at the Fermi level are averaged over about 0.1 eV.", "Our list of phases has no other structure of this formula, so none was compared."], "caution": "Some of these results are doubtful; see the notes after them.", "structure": {"cell": {"a": 14.353, "b": 4.039, "c": 5.665, "beta": 109.12}, "sites": [["Sn", "4i", 0.0357, 0, 0.2827], ["Sb", "4i", 0.325, 0, 0.0566], ["P", "4i", 0.3437, 0, 0.6227]], "relaxed_in": "r²SCAN+rVV10", "before_relaxation": {"source": "a calculated one from the Alexandria database", "space_group": "P-1", "cell": {"a": 4.283, "b": 5.868, "c": 7.176, "alpha": 113.67, "beta": 100.87, "gamma": 95.44}, "sites": [["Sn", "2i", 0.0064, 0.2806, 0.0671], ["Sb", "2i", 0.3101, 0.1107, 0.6613], ["P", "2i", 0.4223, 0.5488, 0.6538]]}}, "values": {"formation_energy_eV_per_atom": 0.046, "energy_above_hull_meV_per_atom": 89, "cohesive_energy_eV_per_atom": 3.22, "band_gap_eV": 0.0, "states_at_fermi_level_per_eV_per_atom": 0.25, "unenhanced_sommerfeld_coefficient_mJ_per_K2_per_mol_of_atoms": 0.59, "density_g_per_cm3": 5.81, "volume_Å3_per_atom": 25.86, "magnetic_order": "none", "formation_energy_with_spin_orbit_eV_per_atom": 0.05, "band_gap_with_spin_orbit_eV": 0.0, "states_at_fermi_level_with_spin_orbit_per_eV_per_atom": 0.25, "dimensions_of_bonding": 3, "is_polar": false, "nearest_neighbours_Å": {"Sb–P": 2.56, "Sn–P": 2.6}, "neighbours": {"Sn": "2 P at 2.60 Å (102° apart) and 2 Sn at 2.96 and 3.03 Å", "Sb": "2 P at 2.56 and 3.13 Å and 2 Sb at 2.87 Å [2 more P at 4.02 Å]", "P": "2 Sb at 2.56 and 3.13 Å and 2 Sn at 2.60 Å"}, "shortest_distances_of_other_pairs_Å": {"Sn–Sb": 3.51}, "lowest_mixture_of_other_formulas": [{"formula": "SnP", "space_group": "P-3", "share_of_atoms": 0.667, "formation_energy_eV_per_atom": -0.064, "structure_is_from": "our own calculations"}, {"formula": "Sb", "share_of_atoms": 0.333}], "energy_above_that_mixture_meV_per_atom": 89}, "notes_on_the_results": {"notes": ["The crystal's relaxation moved far from the starting structure.", "The crystal's relaxation began in space group P-1 with 6 atoms in the primitive cell, and ended within 0.03 Å of the higher symmetry of space group C2/m.", "The formation energy is relative to grey Sn, rhombohedral Sb and black P (measured enthalpies usually start from red P or else from white P, which lies higher).", "No moments survive from a start with parallel spins."], "on_the_method": {"known_error": "On compounds with a large volume per atom in our tests, it missed measured formation enthalpies by 0.06 eV per atom and volumes by 1.7% on average. Its competing phases and elements may have used any of our builds. Put on one zero, their energies agreed within 0.13 meV per atom in nine of ten, but about one magnetic run in fifty ended in another state."}}, "run_times": {"relaxation_and_ground_state": ["The learned potential PET-MAD, first guess at the structure, which DFT may not use (6 atoms): 14 s on 4 vCPUs (AMD EPYC).", "r²SCAN+rVV10 single point (6 atoms, 60 k-points, spin-polarised): 17 s on 4 vCPUs (Intel Xeon).", "r²SCAN+rVV10 single point, 2 runs (6 atoms, 240 k-points, light settings): 5 s and 9 s (spin-polarised) on 16 vCPUs (Intel Xeon).", "r²SCAN+rVV10 relaxation, 3 runs (6 atoms): from 27 s (270 k-points, 14 steps) to 39 s (624 k-points, 9 steps) on 16 vCPUs (Intel Xeon), summing to 1.7 min.", "r²SCAN+rVV10 single point with band energies (6 atoms, 300 k-points, bands at 754 k-points): 16 s on 16 vCPUs (Intel Xeon).", "r²SCAN+rVV10 single point with density of states (6 atoms, 140 k-points, 1,120-point k-mesh for the density of states): 10 s on 16 vCPUs (Intel Xeon).", "r²SCAN+rVV10+SOC single point with density of states (6 atoms, 140 k-points, 1,120-point k-mesh for the density of states): 41 s on 16 vCPUs (Intel Xeon).", "Together these used 51 vCPU-minutes."]}}